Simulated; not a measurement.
{"formula": "GeAs2Te4", "space_group": "R-3m", "property": "effective masses", "method": {"name": "HSE06 with spin–orbit coupling and without phonons, as the bare bands' conductivity masses, averaged over each edge's carriers at 300 K", "program": "dft"}, "notes": ["Coordinates of k are in the reciprocal axes of the conventional cell.", "The remaining notes are on the crystal's structure and ground state.", "The ground state's two gaps alone don't show whether spin–orbit coupling has inverted the bands.", "With spin–orbit coupling a gap in r²SCAN+rVV10 is usually too narrow, unless the bands are inverted, so it needn't be nearer the real one than the gap without."], "caution": "Some of these results are doubtful; see the notes after them.", "values": {"electron_mass_mₑ": 0.16, "electron_mass_in_the_lightest_direction_mₑ": 0.11, "electron_mass_in_the_heaviest_direction_mₑ": 0.71, "electron_density_of_states_mass_mₑ": 0.23, "effective_density_of_conduction_states_at_300_K_per_cm3": 2.8e+18, "hole_mass_mₑ": 0.15, "hole_mass_in_the_lightest_direction_mₑ": 0.14, "hole_mass_in_the_heaviest_direction_mₑ": 0.16, "hole_density_of_states_mass_mₑ": 0.48, "effective_density_of_valence_states_at_300_K_per_cm3": 8.3e+18}, "structure": {"cell": {"a": 4.094, "c": 39.771}, "sites": [["Ge", "3a", 0, 0, 0], ["As", "6c", 0, 0, 0.4237], ["Te", "6c", 0, 0, 0.1295], ["Te", "6c", 0, 0, 0.2896]], "relaxed_in": "r²SCAN+rVV10", "starting_structure": "a calculated one from the Materials Project"}, "ground_state": {"method": "r²SCAN+rVV10", "program": "dft", "energy_above_hull_meV_per_atom": 22, "magnetic_order": "none"}, "notes_on_the_results": {"notes": ["Electrons at 300 K, from the DFT code's levels in HSE06, with spin–orbit coupling. The sums are on a k-mesh of 65,712 points, which is filled where there are carriers. HSE06's levels were found at 96 distinct points, and give a gap of 0.28 eV. The electrons lie in one valley at the zone-boundary point k = (0, 0, 1.5). Another minimum is 0.28 eV further from the gap, in twelve valleys near k = (0.39, 0.12, 0.41).", "Over all their valleys, the conductivity mass is 0.11 mₑ in the ab plane and 0.71 along c, with a harmonic mean of 0.16. The density-of-states mass is 0.23 mₑ, and so the complexity factor is 1.7, which is that mass over the conductivity mass's harmonic mean in all three directions, both unrounded, to the power 3/2. Among the calculated states within 0.1 eV of the edge, the next band lies at least 0.23 eV higher at the same wavevector.", "The sums are corrected by the error that their k-mesh leaves in r²SCAN, which changes the mean mass by 10%.", "The least direct gap is only 0.44 eV. Light masses often go nearly as that gap, and then share HSE06's error in it. Their mean at 300 K can be well above the mass at the edge itself.", "Holes at 300 K, from the DFT code's levels in HSE06, with spin–orbit coupling. The sums are on a k-mesh of 60,552 points, which is filled where there are carriers. HSE06's levels were found at 145 distinct points, and give a gap of 0.28 eV. The holes lie in six valleys near k = (0.16, 0, 0.8). Another maximum is 0.16 eV further from the gap, in one valley at the zone-boundary point k = (0, 0, 1.5).", "Over all their valleys, the conductivity mass is 0.16 mₑ in the ab plane and 0.14 along c, with a harmonic mean of 0.15. The density-of-states mass is 0.48 mₑ, and so the complexity factor is 5.6, which is that mass over the conductivity mass's harmonic mean in all three directions, both unrounded, to the power 3/2. Among the calculated states within 0.1 eV of the edge and the valleys within 0.2 eV, the next band lies at least 0.47 eV lower at the same wavevector.", "HSE06 can misplace one valley against another by 0.1 eV. The assured values, the least that are left with any one moved that far, though none beyond 0.2 eV is moved towards the edge, are 0.48 mₑ for the density-of-states mass and 5.6 for the complexity factor. With such a move either way, of the farther valleys too, or with none, the conductivity mass is estimated at 0.14 mₑ in whichever direction is then lightest, and 0.16 in the heaviest.", "The sums are corrected by the error that their k-mesh leaves in r²SCAN, which changes the mean mass by 6%.", "The remaining notes are on the crystal's structure and ground state.", "In r²SCAN+rVV10, a gap as narrow as this crystal's is often half the real one, or less."], "on_the_method": {"known_error": "We have no test on so narrow a gap, and in our tests on 15 crystals without moments and with gaps over 1 eV, HSE06's electron masses were typically 10% from the measured ones, while holes' are less sure."}}, "run_times": {"this_property": ["HSE06 single point with band energies, 3 runs (7 atoms, 100 k-points): from 1.9 min (bands at 9 k-points) to 3.7 min (bands at 12 k-points) on 16 vCPUs, summing to 8.2 min.", "r²SCAN single point with band energies, 2 runs (7 atoms, 49 k-points, bands at 104 k-points): 22 to 38 s each on 4 vCPUs.", "r²SCAN+SOC single point with band energies, 40 runs (7 atoms, 49 k-points): from 21 s (bands at 26 k-points) to 67 s (bands at 54 k-points) on 16 vCPUs, summing to 30 min.", "r²SCAN+SOC single point with band energies, 6 runs (7 atoms, 49 k-points): from 38 s (bands at 5 k-points) to 92 s (bands at 19 k-points) on 4 vCPUs, summing to 6.1 min.", "HSE06+SOC single point with band energies, 23 runs (7 atoms, 49 k-points): from 2.7 min (bands at 2 k-points) to 28 min (bands at 14 k-points) on 16 vCPUs, summing to 4.4 h.", "Together these used 81 vCPU-hours."]}}